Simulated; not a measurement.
{"formula": "MnH2P3O10·2H2O", "space_group": "P2/c", "property": "Bader charges", "method": {"name": "r²SCAN+U+rVV10 (U = 1.7 eV on Mn), with Bader's analysis of the density", "program": "our DFT code", "known_error": "In our tests on over 100 crystals, our DFT code's and VASP's mean charges of an element differed by 0.01 e in the median, and by about 0.3 e at most, in perchlorates, where our DFT code's match a calculation with all the electrons."}, "notes": ["Sites are numbered by element in the order of the structure's list, and are given only where an element's atoms differ by 0.05 e or more.", "A Bader charge is not an oxidation state: in a salt it's usually smaller, and in an alloy it also counts how the atoms share the space.", "Our own script averages the atoms' charges, and gives any maximum of the density on a bond between two like atoms of a non-metal or metalloid to those atoms.", "The remaining notes are on the crystal's structure and ground state.", "In our tests on oxides, the gap in r²SCAN with a U missed measured ones by 0.5 eV on average, and was about as often too wide as too narrow.", "r²SCAN+U+rVV10 can choose the wrong magnetic order, or give one to a crystal that really has none."], "structure": {"cell": {"a": 7.705, "b": 4.883, "c": 12.298, "beta": 97.25}, "sites": [["Mn", "2a", 0, 0, 0], ["H", "4g", 0.2926, 0.0704, 0.3562], ["H", "4g", 0.4989, 0.3705, 0.1376], ["H", "4g", 0.5181, 0.0492, 0.639], ["P", "2e", 0, 0.7529, 0.25], ["P", "4g", 0.2246, 0.4915, 0.0996], ["O", "4g", 0.0876, 0.0921, 0.846], ["O", "4g", 0.1406, 0.4512, 0.7104], ["O", "4g", 0.1439, 0.3207, 0.5097], ["O", "4g", 0.1986, 0.19, 0.0748], ["O", "4g", 0.4215, 0.45, 0.6275], ["O", "4g", 0.4131, 0.116, 0.3471]], "relaxed_in": "r²SCAN+U+rVV10 (U = 1.7 eV on Mn)", "starting_structure": "a calculated one from the Materials Project"}, "values": {"mean_charges_e": {"Mn": 1.98, "H": 0.66, "P": 3.89, "O": -1.47}, "charges_of_unlike_sites_e": {"H1": 0.65, "H2": 0.69, "H3": 0.63, "O1": -1.54, "O2": -1.6, "O3": -1.48, "O4": -1.46, "O5": -1.48, "O6": -1.24}, "mean_basin_volumes_Å3": {"Mn": 7.5, "H": 1.7, "P": 2.8, "O": 16.8}}, "ground_state": {"method": "r²SCAN+U+rVV10", "program": "our DFT code", "energy_above_hull_meV_per_atom": 20, "magnetic_order": "antiferromagnetic"}, "run_times": {"this_property": ["Our DFT code, r²SCAN+U+rVV10 single point with Bader charges (44 atoms, 80 k-points, spin-polarised): 1.9 min on 16 vCPUs (AMD EPYC)."]}}